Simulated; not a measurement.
{"material": "amorphous Hf₈₇Lu₁₃ oxide", "nominal_atomic_percent": {"Hf": 29.64, "Lu": 4.43, "O": 65.93}, "how_its_cells_were_made": "The learned potential PET-MAD-S 1.6 cooled 6 melts of about 99 atoms (starting temperature 4200 to 4500 K) at 93 to 280 K/ps, with its pressure corrected to DFT's, to 45% of their starting temperature, and then to 300 K in a few ps. VASP, in r²SCAN+rVV10 without spin, then relaxed each glass's atoms and volume at 0 K. Springs kept the hot anions from pairing. So fast a quench leaves more disorder than a real glass has, and the composition may really crystallise or unmix.", "cell": "Number 5 of 6. One cell's values scatter about the glass's.", "atoms_in_the_cell": {"Hf": 30, "Lu": 4, "O": 66}, "structure": {"method": "A learned potential's quench, last relaxed in r²SCAN+rVV10 by our DFT code.", "cubic_cell_side_angstrom": 10.695, "positions_angstrom": {"Hf": [[6.91, 5.56, 8.86], [1.2, 8.95, 9.35], [2.0, 6.46, 2.02], [6.09, 10.27, 9.2], [5.32, 2.9, 0.48], [1.96, 10.29, 5.67], [3.93, 8.03, 7.34], [3.22, 1.25, 8.9], [9.68, 6.83, 1.16], [8.24, 0.61, 3.54], [1.48, 3.21, 3.46], [8.24, 2.84, 6.89], [5.93, 9.43, 2.36], [1.8, 6.16, 5.46], [6.73, 6.25, 1.23], [5.78, 0.72, 6.03], [4.52, 3.89, 6.44], [9.07, 10.45, 6.71], [9.69, 5.1, 4.69], [7.42, 8.03, 5.72], [8.95, 3.27, 1.09], [4.11, 8.11, 0.02], [3.97, 1.12, 3.54], [1.49, 3.72, 0.37], [1.42, 2.73, 6.44], [9.12, 10.1, 0.68], [3.45, 5.4, 9.27], [5.04, 6.68, 3.99], [10.43, 8.86, 4.12], [9.01, 8.03, 8.76]], "Lu": [[10.4, 1.46, 9.28], [1.85, 10.38, 1.66], [10.37, 5.06, 8.55], [6.44, 3.55, 3.84]], "O": [[2.33, 9.15, 7.33], [0.1, 3.09, 1.93], [2.18, 1.62, 4.83], [3.7, 3.66, 10.45], [10.39, 9.97, 8.36], [5.65, 6.48, 10.24], [1.58, 9.81, 3.69], [6.21, 2.63, 6.99], [3.06, 6.74, 3.84], [8.08, 4.06, 5.22], [5.58, 9.52, 0.31], [8.91, 1.39, 0.21], [0.4, 10.54, 0.07], [4.77, 0.37, 7.75], [2.45, 4.39, 2.1], [2.44, 1.71, 2.31], [5.88, 5.25, 2.7], [0.78, 5.4, 3.73], [3.15, 3.02, 7.66], [0.0, 3.13, 4.85], [8.89, 6.92, 4.7], [2.58, 4.12, 5.3], [10.18, 3.59, 10.19], [10.44, 2.93, 7.54], [8.53, 6.32, 10.0], [5.2, 1.33, 10.02], [1.78, 0.95, 7.41], [9.89, 10.37, 2.61], [5.18, 2.39, 2.35], [4.89, 2.41, 4.96], [7.46, 10.59, 1.81], [5.16, 4.84, 8.18], [8.61, 5.23, 1.93], [9.15, 8.46, 6.8], [5.07, 7.54, 1.89], [7.98, 1.29, 5.49], [3.33, 6.13, 0.49], [2.25, 8.34, 0.94], [4.0, 10.54, 5.28], [10.08, 8.39, 10.61], [2.96, 7.43, 9.11], [6.93, 9.87, 6.83], [7.96, 9.59, 9.62], [1.07, 8.01, 5.39], [0.58, 5.69, 0.75], [4.06, 10.21, 2.36], [5.45, 5.09, 5.16], [6.16, 0.25, 3.93], [3.19, 6.1, 6.97], [8.51, 9.56, 4.69], [0.11, 5.39, 6.35], [8.28, 4.35, 8.16], [1.65, 4.7, 9.21], [7.4, 7.02, 7.66], [10.64, 10.65, 5.52], [8.52, 1.21, 8.05], [5.26, 7.64, 5.89], [6.48, 8.1, 3.85], [6.93, 4.09, 0.19], [7.89, 7.89, 1.49], [0.16, 7.65, 2.55], [8.09, 2.5, 2.79], [5.17, 8.58, 8.77], [1.72, 2.0, 10.03], [2.92, 10.12, 9.85], [0.17, 7.23, 8.6]]}}, "density": {"method": "The volume that VASP's r²SCAN+rVV10 gave after the learned potential's quench.", "known_error": "It was 4% from the measured density (root mean square) in 45 oxide glasses and dense films.", "g_per_cm3": 9.65}, "thermal_conductivity": {"method": "Calculated by the harmonic theory of Allen and Feldman, in r²SCAN+rVV10 without spin, by our plane-wave PAW DFT code. That relaxed the cell's atoms again at its volume, to 0.003 eV/Å, and found its force constants by perturbation theory, at 500 eV and Γ. They were interpolated to 4×4×4 wavevectors, with the long-ranged forces of the Born charges. A mode's diffusivity sums its couplings to the others by the heat flux, and we gave that sum's delta function a Gaussian's standard deviation of 1.1 meV, which is four spacings of the lower half of the modes. The modes have Bose–Einstein statistics, and the structure is frozen at every temperature. Anharmonicity, the long free paths of sound waves, any electrons' heat and a film's interfaces are left out.", "known_error": "It usually reads low, and it failed its check on films. For about 55 bulk oxide glasses at room temperature, it gave a median 0.8 of the measured value, and 0.65 to 1.1 for eight in ten. About a quarter of those were measured as diffusivities, which we multiplied by our own heat capacities. For 19 oxide and nitride films the median was 0.8 too, but that range was 0.5 to 1.6, and it predicted the changes between one laboratory's films no better than assuming none. In–Zn and In–Ga–Zn oxides read 0.45 to 0.75, and no oxide of Hf or Zr could be checked. Other temperatures are nearly unchecked, and the cold values can be much lower still, as Si₃N₄'s was at 100 K.", "at_300_k_w_per_m_k": 0.86, "along_x_y_and_z_at_300_k_w_per_m_k": [0.864, 0.816, 0.899], "by_temperature_w_per_m_k": {"100 K": 0.418, "150 K": 0.579, "200 K": 0.703, "250 K": 0.794, "300 K": 0.86, "400 K": 0.942, "500 K": 0.988, "600 K": 1.02}}, "dielectric_response": {"method": "Perturbation theory in r²SCAN+rVV10 by our DFT code, on a shifted 2×2×2 mesh, with the ions' part from the harmonic modes at Γ. One soft mode can dominate that part in a cell.", "known_error": "These weren't themselves checked against measurements. In 356 oxide cells both constants were a median 2% above those of a method in VASP, whose static constant erred by about 25% against measured oxides. That one was 1.6 to 1.8 times too high for five of nine films with much La or Zr, and only 0.4 to 0.6 of the four highest measured constants, those of Nb₂O₅, SrTa₂O₆, LaLuO₃ and a bismuth borate.", "electronic_dielectric_constant": 4.42, "static_dielectric_constant": 22.7, "mean_born_charges_e": {"Hf": 4.99, "Lu": 3.93, "O": -2.51}}, "notes_on_the_results": {"remarks": ["1 of the 6 melts showed Bragg peaks at first, and ended amorphous only when cooled again, faster."]}, "run_times": ["r²SCAN+rVV10 relaxation, perturbation theory with a field and Allen–Feldman sums in our DFT code (100 atoms): 940 s on 16 vCPUs (AMD EPYC)."]}